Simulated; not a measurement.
{"formula": "BaCo(SO4)2", "space_group": "P-1", "property": "refractive index and optical absorption", "method": {"name": "r²SCAN+U by independent particles, moved to HSE06's gap, without excitons, local fields, phonons or spin–orbit coupling", "program": "dft", "known_error": "We have no test on magnets, and in our tests on 54 other crystals with direct gaps over 1.2 eV, it missed the refractive index measured below the gap by 3% on average."}, "notes": ["In a magnet one shift for all transitions is crude, and those within an ion's own shell, which colour many such crystals, are missing.", "The onsets share the error of HSE06's gap. In our tests on 44 magnetic insulators of 3d metals, HSE06 missed the measured gap, mostly an edge of absorption, by 0.7 eV on average, and was usually too wide.", "The remaining notes are on the crystal's structure and ground state.", "The crystal's structure is within 0.1 Å of space group C2/m.", "In our tests on oxides, the gap in r²SCAN with a U missed measured ones by 0.5 eV on average, and was about as often too wide as too narrow.", "r²SCAN+U can choose the wrong magnetic order, or give one to a crystal that really has none.", "With a U, an order of the d orbitals can distort a crystal far more than it really does."], "values": {"refractive_index_at_long_wavelengths": 1.64, "electronic_permittivity": 2.7, "refractive_index_at_589_nm": 1.66, "refractive_index_at_589_nm_by_polarisation": {"at 25° from a": 1.64, "at 43° from b": 1.65, "at 22° from c": 1.67}, "birefringence_at_long_wavelengths": 0.032, "birefringence_at_589_nm": 0.033, "abbe_number": 68, "onset_of_direct_absorption_at_1_per_μm_eV": 5.54, "onset_above_band_gap_eV": 0.56, "onset_of_direct_absorption_at_10_per_μm_eV": 6.18, "direct_absorption_at_589_nm_per_μm": 0, "efficiency_of_an_ideal_solar_cell_0.5_μm_thick_by_direct_absorption_percent": 0.0}, "structure": {"cell": {"a": 4.86, "b": 4.881, "c": 7.813, "alpha": 85.57, "beta": 85.09, "gamma": 65.11}, "sites": [["Ba", "1a", 0, 0, 0], ["Co", "1b", 0, 0, 0.5], ["S", "2i", 0.3742, 0.3754, 0.2905], ["O", "2i", 0.2396, 0.7107, 0.301], ["O", "2i", 0.2464, 0.2435, 0.4308], ["O", "2i", 0.2909, 0.7442, 0.6984], ["O", "2i", 0.3183, 0.3111, 0.1167]], "relaxed_in": "r²SCAN+U (U = 2.3 eV on Co)", "starting_structure": "a calculated one, made by putting other elements into a structure from the Materials Project or the Crystallography Open Database and relaxing it with the learned potential PET-OMat"}, "ground_state": {"method": "r²SCAN+U", "program": "dft", "energy_above_hull_meV_per_atom": 19, "magnetic_order": "antiferromagnetic"}, "notes_on_the_results": {"notes": ["Every transition is moved up by 1.17 eV, which makes the least direct gap 4.99 eV, as in HSE06. That is also its band gap.", "The transition across r²SCAN+U's least direct gap is forbidden or nearly so: its Kane energy 2|p|²/m is under 0.01 eV. No transition at that point up to 3.0 eV higher has a mean Kane energy of 1 eV.", "Direct absorption that is under 1 per μm, but can still matter in a thick piece, begins at the least direct gap of 4.99 eV.", "Some polarisation reaches 1 per μm at 5.53 eV, and at 6.93 eV all of them do, a spread of 1.40 eV. The first polarisation lies at 15° from b and the last at 11° from c, 85° apart.", "Up to 12 eV, the mean ε₂, smoothed, has peaks of 0.37 at 6.2 eV and 0.56 at 7.3 eV.", "The remaining notes are on the crystal's structure and ground state.", "The crystal's relaxation began in space group C2/m with 12 atoms in the primitive cell, and didn't keep that symmetry."]}, "run_times": {"this_property": ["HSE06 single point (24 atoms, 16 k-points, spin-polarised): 20 s on 16 vCPUs (AMD EPYC 9R45).", "r²SCAN+U single point with independent-particle optics, 2 runs (24 atoms, 128 k-points, spin-polarised): 1.7 min (1 k-point for the optics, 62 empty bands) and 40 min (92 empty bands) on 16 vCPUs (AMD EPYC).", "Together these used 11 vCPU-hours."]}}